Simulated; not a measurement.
{"formula": "Ge4Se3S", "space_group": "P-1", "property": "a dopant's or impurity's charge states, levels and formation energy", "of": {"defect": "interstitial Mg"}, "series": ["Guests between the atoms in Ge4Se3S (P-1)", "Mg between the atoms in different crystals"], "results": {"r²SCAN+rVV10": {"method": {"name": "r²SCAN+rVV10 supercell at one k-point, searched from several starting structures in PBEsol, corrected for its size, and set against HSE06's band edges, with the energies of the states that are stable or nearly so from a larger supercell of 144 atoms at four k-points", "program": "VASP 6.6.1 for the supercells and the alignment of the band edges, and our DFT code for the host's permittivities, gap in HSE06 and competing phases, with our own scripts for the search, the relaxations and the size correction", "known_error": "As it's run here, against 10 measured levels of interstitials (all in Si or Ge), this method was 0.08 eV off on average, or 7% of the gap (18% at worst), where guessing mid-gap is 27% off. Any that it didn't find in the gap (2) count as at its edge. That passed our mark. The tests of the method as it's run here weren't blind: the calculation, and our rules for which values count, were refined after results on those cases had been seen, though nothing was fitted to them. Formation energies were checked only for 8 interstitial 3d metals in Si, and were 0.43 eV (16%) from measured ones on average, and mostly too low.", "formation_energies": "They are VASP's, all raised by 0.02 eV, which is our DFT code's difference from it on single points at a charge of +2, each with its own elements. That is because VASP's PAW files here are lighter."}, "values": {"host_band_gap_in_HSE06_eV": 1.46, "stable_charges": [2, 0], "further_charges_may_be_stable": true, "transition_levels": [{"charges": "+2/0", "above_valence_band_eV": 0.78, "below_conduction_band_eV": 0.68}], "formation_energy_with_fermi_level_at_valence_band_top_eV": {"+2": 1.49, "+1": 2.36, "0": 3.04}, "formation_energy_with_fermi_level_in_mid_gap_eV": 2.94, "growth_for_these_energies": {"favours_the_defect": "most", "chemical_potentials_from_elements_at_0_K_eV": {"Mg": -2.93}, "in_equilibrium_with": ["the phases into which the crystal would decompose, in its place", "elemental Ge", "solid GeS₂ from the Materials Project", "solid Mg₂GeS₄ from the Materials Project"]}, "capture_of_a_carrier": {"check_of_the_relaxation_energy": {"method": "r²SCAN+rVV10 in VASP, on its own structures, corrected for each cell's size", "in_the_first_supercell_at_one_k_point_eV": 0.31, "in_144_atoms_with_four_k_points_eV": 0.28}, "charge_before": 1, "captures": "electron", "zero_phonon_line_eV": 0.77, "relaxation_energy_eV": 0.31, "mean_phonon_energy_meV": 16, "huang_rhys_factor": 19.0, "classical_barrier_to_nonradiative_capture_eV": 0.17, "emission_peak_if_radiative_eV": 0.46, "emission_width_at_300_K_eV": 0.3}}, "bader_charges": {"method": "Bader's partition of r²SCAN+rVV10's density in our DFT code, on VASP's structures and spins, in units of e. They are usually much smaller than formal charges.", "by_the_cell's_charge": {"+2": {"guest": 1.66, "nearest_neighbours": [{"element": "Se", "count": 3, "mean_charge": -0.86, "in_the_perfect_crystal": -0.68}, {"element": "S", "count": 1, "mean_charge": -1.07, "in_the_perfect_crystal": -0.86}]}, "0": {"guest": 1.63, "nearest_neighbours": [{"element": "Ge", "count": 1, "mean_charge": -0.09, "in_the_perfect_crystal": 0.74}, {"element": "Se", "count": 2, "mean_charge": -0.92, "in_the_perfect_crystal": -0.68}, {"element": "S", "count": 1, "mean_charge": -1.09, "in_the_perfect_crystal": -0.86}]}}}, "second_code": {"method": "Our DFT code repeated the stable states in r²SCAN+rVV10 as single points on VASP's structures and spins, with its own PAW files and its own energies of the elements. It then searched each for a lower electronic state, with the spin free and the atoms held. The structures, the band edges, any change in a larger supercell and any hydrogen-like estimate are taken from the first calculation, so those aren't checked.", "levels_above_valence_band": {"(+2/0)": {"VASP_eV": 0.78, "dft_eV": 0.77, "difference_as_percent_of_the_gap": -0.3}}, "formation_energy_from_the_elements_in_mid_gap": {"VASP_eV": -0.01, "dft_eV": 0.01}, "search_by_charge": {"+2": "It found no state more than 0.05 eV lower.", "0": "It found no state more than 0.05 eV lower."}}}, "HSE06": {"method": {"name": "HSE06 supercell at one k-point, with the atoms relaxed from where r²SCAN+rVV10 left them after a search in PBEsol, and corrected for its size, with r²SCAN+rVV10's changes of energy in a larger supercell of 144 atoms at four k-points", "program": "Our DFT code, after the semilocal runs in VASP 6.6.1, with our own scripts for the search, the relaxations and the size correction", "known_error": "As it's run here, against 9 measured levels of interstitials (all in Si or Ge), this method was 0.13 eV off on average, or 12% of the gap (28% at worst), where guessing mid-gap is 26% off. Any that it didn't find in the gap (2) count as at its edge. That missed our pass mark, since it lacked over a fifth of the levels. It gave no value for 1 more. The tests of the method as it's run here weren't blind: the calculation, and our rules for which values count, were refined after results on those cases had been seen, though nothing was fitted to them."}, "values": {"host_band_gap_eV": 1.47, "stable_charges": [2, 0], "further_charges_may_be_stable": true, "transition_levels": [{"charges": "+2/0", "above_valence_band_eV": 0.81, "below_conduction_band_eV": 0.66}]}}, "DD-RSH-CAM": {"method": {"name": "DD-RSH-CAM supercell at one k-point, with the atoms relaxed from where r²SCAN+rVV10 left them after a search in PBEsol, and corrected for its size, with r²SCAN+rVV10's changes of energy in a larger supercell of 144 atoms at four k-points", "program": "Our DFT code, after the semilocal runs in VASP 6.6.1, with our own scripts for the search, the relaxations and the size correction", "known_error": "As it's run here, against 9 measured levels of interstitials (all in Si or Ge), this method was 0.23 eV off on average, or 20% of the gap (54% at worst), and mostly too high, where guessing mid-gap is 26% off. Any that it didn't find in the gap (2) count as at its edge. That missed our pass mark, since it lacked over a fifth of the levels. It gave no value for 1 more. The tests of the method as it's run here weren't blind: the calculation, and our rules for which values count, were refined after results on those cases had been seen, though nothing was fitted to them."}, "values": {"host_band_gap_eV": 1.41, "stable_charges": [2, 0], "further_charges_may_be_stable": true, "transition_levels": [{"charges": "+2/0", "above_valence_band_eV": 0.83, "below_conduction_band_eV": 0.58}]}}}, "agreement": "The functionals r²SCAN+rVV10, HSE06 and DD-RSH-CAM agree that this defect can turn positive (a donor level), and that it is stable at a charge of +2 and 0. A level counts here however deep it is, and needn't dope the crystal. Further charges may be stable in each. The one level that can be compared is (+2/0): r²SCAN+rVV10, HSE06 and DD-RSH-CAM put it 53%, 55% and 59% of the way up their gaps, and differ by 6% of the gap. These results aren't independent: the hybrids start from r²SCAN+rVV10's structures and spins, or from each other's, and try no other charge, and r²SCAN+rVV10 takes HSE06's band edges.", "formation_energy_from_the_elements_in_mid_gap": {"about": "The guest comes from its element at 0 K, and any atom that it replaces returns to its own, so no compound limits their chemical potentials. The Fermi level is in the middle of HSE06's gap, and each method has its own lowest charge there. The elements have r²SCAN's structures and magnetic orders in each method, but for weak moments and moves worth under 0.05 eV, and any change that r²SCAN found in a larger supercell is added in each. Unless it's noted otherwise, the r²SCAN and rev-vdW-DF2 values are VASP's, shifted by our DFT code's difference from it on single points in r²SCAN. The HSE06 value comes from the same code and supercells as its levels, with no dispersion forces. The rev-vdW-DF2 value comes from single points in VASP on r²SCAN's structures and spins, at each charge within 0.5 eV of the lowest in r²SCAN. HSE06's and rev-vdW-DF2's formation energies haven't been checked against measurements.", "r²SCAN+rVV10": {"program": "VASP, shifted towards our DFT code", "charge": 2, "energy_eV": 0.01}, "HSE06": {"program": "our DFT code", "charge": 2, "energy_eV": 0.03, "by_charge_with_fermi_level_at_valence_band_top_eV": {"+2": -1.44, "0": 0.18}}, "rev-vdW-DF2": {"program": "VASP, shifted towards our DFT code", "charge": 2, "energy_eV": 0.05}, "agreement": {"on_the_sign": "too near zero to tell", "spread_eV": 0.04}}, "explaining_quantities": {"about": "These are for the first supercell, and the charges that came out stable, except those whose energy is only an estimate. Each functional relaxes from the last one's structure, and stops once it's predicted to gain under 8 meV more (16 in r²SCAN, after its first step), so distances may be a few hundredths of an Å off its own minimum, or still the last one's. One k-point can split bonds that should be equal, by as much as 6% for a soft centre in a narrow gap, and so a splitting of that size doesn't show a real distortion. A guest's move off its site may be false too. Orbitals are Kohn–Sham ones at the supercell's one k-point, which misses the band edges, and count from that functional's own valence-band top with no correction for the cell's charge, so they aren't transition levels. The nearest atoms needn't all be bonded.", "host_band_edges_on_r²SCAN+rVV10's_structure_with_the_mean_potentials_aligned": {"r²SCAN+rVV10": {"valence_band_top_eV": 0.0, "conduction_band_bottom_eV": 1.1}, "HSE06": {"valence_band_top_eV": -0.16, "conduction_band_bottom_eV": 1.3}}, "host_static_permittivity_in_r²SCAN_principal_values": [17.0, 17.6, 21.9], "r²SCAN+rVV10": {"moments_and_shares": "within VASP's atomic spheres", "by_charge": {"+2": {"nearest_atoms_Å": {"S": [2.39], "Se": [2.58, 2.6, 2.64], "Ge": [2.96, 2.97]}, "largest_move_of_a_host_atom_Å": 1.2, "the_cell's_moment_μB": 0, "highest_filled_orbital": {"eV": -0.13, "percent_on_the_guest": 0}, "lowest_empty_orbital": {"eV": 1.11, "percent_on_the_guest": 0}}, "0": {"nearest_atoms_Å": {"S": [2.37], "Se": [2.54, 2.56], "Ge": [2.55]}, "largest_move_of_a_host_atom_Å": 1.99, "the_cell's_moment_μB": 0, "highest_filled_orbital": {"eV": 0.37, "percent_on_the_guest": 1}, "lowest_empty_orbital": {"eV": 1.24, "percent_on_the_guest": 0}}}}, "HSE06": {"moments_and_shares": "Hirshfeld's and Voronoi's, in our DFT code", "by_charge": {"+2": {"nearest_atoms_Å": {"S": [2.39], "Se": [2.59, 2.61, 2.66], "Ge": [2.98]}, "largest_move_of_a_host_atom_Å": 1.2, "the_cell's_moment_μB": 0, "highest_filled_orbital": {"eV": -0.1, "percent_on_the_guest": 0}, "lowest_empty_orbital": {"eV": 1.49, "percent_on_the_guest": 1}}, "0": {"nearest_atoms_Å": {"S": [2.38], "Se": [2.54, 2.57], "Ge": [2.56]}, "largest_move_of_a_host_atom_Å": 2.01, "the_cell's_moment_μB": 0, "highest_filled_orbital": {"eV": 0.35, "percent_on_the_guest": 3}, "lowest_empty_orbital": {"eV": 1.62, "percent_on_the_guest": 1}}}}, "DD-RSH-CAM": {"moments_and_shares": "Hirshfeld's and Voronoi's, in our DFT code", "by_charge": {"+2": {"nearest_atoms_Å": {"S": [2.39], "Se": [2.59, 2.61, 2.66], "Ge": [2.98, 2.99]}, "largest_move_of_a_host_atom_Å": 1.2, "the_cell's_moment_μB": 0, "highest_filled_orbital": {"eV": -0.09, "percent_on_the_guest": 0}, "lowest_empty_orbital": {"eV": 1.45, "percent_on_the_guest": 1}}, "0": {"nearest_atoms_Å": {"S": [2.38], "Se": [2.54, 2.57], "Ge": [2.56]}, "largest_move_of_a_host_atom_Å": 1.99, "the_cell's_moment_μB": 0, "highest_filled_orbital": {"eV": 0.38, "percent_on_the_guest": 3}, "lowest_empty_orbital": {"eV": 1.57, "percent_on_the_guest": 1}}}}}, "structure": {"host": {"relaxed_in": "r²SCAN+rVV10", "relaxed_by": "our DFT code", "cell": {"a": 5.879, "b": 5.879, "c": 11.485, "alpha": 101.76, "beta": 102.22, "gamma": 100.71}, "sites": [["Ge", "2i", 0.1277, 0.246, 0.1248], ["Ge", "2i", 0.2418, 0.616, 0.6208], ["Ge", "2i", 0.2437, 0.8702, 0.3798], ["Ge", "2i", 0.3627, 0.2547, 0.8678], ["Se", "2i", 0.2075, 0.697, 0.1512], ["Se", "2i", 0.2975, 0.8064, 0.8498], ["Se", "2i", 0.3033, 0.2989, 0.3545], ["S", "2i", 0.1889, 0.2112, 0.6502]], "starting_structure": "an ordered model of a disordered alloy, made by putting other elements into a structure from the Materials Project or the Crystallography Open Database and relaxing it with the learned potential PET-OMat"}, "defect_in_r²SCAN+rVV10": {"supercell_vectors_Å": [[-11.759, 0.017, -0.021], [3.539, -2.952, -10.849], [-3.71, -11.548, 0.007]], "the_16_nearest_atoms_from_the_guest_by_charge_Å": {"+2": [["S", -1.77, 1.44, -0.71], ["Se", -0.99, -1.53, 1.82], ["Se", 1.34, 1.28, 1.83], ["Se", 1.99, -1.63, -0.59], ["Ge", 2.35, 0.88, -1.57], ["Ge", -0.52, -2.46, -1.59], ["Ge", -0.84, 0.72, 3.0], ["Ge", -0.41, 0.27, -3.37], ["Ge", 2.43, -1.97, 2.04], ["Se", 0.81, 4.07, -0.51], ["Se", -3.89, -1.59, -0.51], ["Ge", -1.72, 3.83, -0.84], ["Ge", -4.09, 0.94, -0.84], ["Ge", -3.48, -1.91, 2.01], ["Ge", 1.22, 3.82, 2.0], ["S", 4.43, 1.37, -0.57]], "0": [["S", 0.79, -0.71, 2.12], ["Se", -0.02, 2.52, -0.28], ["Ge", 0.24, -0.15, -2.54], ["Se", -2.48, -0.56, -0.31], ["Se", 3.47, -0.6, -0.32], ["Se", 1.11, -3.43, -0.33], ["Ge", -0.37, 2.92, 2.19], ["Ge", -2.96, -0.23, 2.17], ["Ge", 2.47, 2.7, -0.64], ["Ge", 3.17, -0.25, 2.22], ["Ge", -2.3, -3.06, -0.65], ["Ge", 0.73, -3.13, 2.22], ["Se", -2.93, 2.34, 1.83], ["Se", 2.98, 2.3, 1.88], ["Se", -1.82, -3.41, 1.88], ["Se", -1.31, 1.08, -3.95]]}}}, "notes": {"on all the methods": ["Charges from +2 to 0 were calculated, in a supercell of 64 atoms whose images lie 11.8 Å apart. There, at one mean-value k-point, away from Γ, VASP relaxed 126 defect structures with PBEsol, and then, with r²SCAN+rVV10, the best at each charge that the defect held. A relaxation stops, often at its first step in the second functional, once it is predicted to gain under 4 meV more in the first or 8 meV in the second (16 after its first step), and that gain is counted. One that runs out of steps may have up to 50 meV left. The size correction (after Kumagai and Oba) uses a static permittivity of 17 to 22 by axis. Of the structures in PBEsol, 72 began from random places, at charges of +2, +1 and 0, and 40 of these came to no usable end. An earlier best structure at each such charge was also relaxed further in PBEsol, towards a tolerance of 0.2 meV. Where PBEsol left other forms near the best there, the lowest few were relaxed in r²SCAN+rVV10 too. Last, four in PBEsol began from the best structure of a nearby charge. That stage, with its finds carried to nearby charges, lowered the first supercell's own state by 0.12 eV at +2, 0.25 eV at +1 and 0.37 eV at 0. Since the first supercell's size can decide between close structures, two more of them, at a charge of 0, were relaxed in r²SCAN+rVV10 in a larger one too. So was one that came of relaxing a winner's structure at a nearby charge in the first supercell, at a charge of +2. For the charge 0 such a structure lies 0.10 eV (7% of HSE06's gap) below the earlier choice there, and 0.14 eV above it in the first supercell. It takes that one's place in both cells. A structure that was replaced didn't go on to the hybrids, in which it could be the lower.", "No run was made at a negative charge, since the search stops where PBEsol shows no level of the defect's own for more electrons, so such a state isn't ruled out.", "Only its likeliest places and some random ones were calculated, so a lower one may have been missed.", "A guest that takes a host atom's site, and leaves that atom between the others, can count as this defect too, but the search often misses such forms. The values aren't compared with those of the two as separate defects, which may cost less.", "At a charge of 0 it has in effect taken one Ge's site in the first supercell, so the atom without a site is the host's.", "Only the nearest neighbours are listed, so longer bonds may be left out.", "Every value leaves out spin–orbit coupling, which in r²SCAN+rVV10 hardly changes the host's gap.", "The host was relaxed with its symmetry kept. On a coarser k-mesh that both codes took, VASP's gap with the supercell's PAW files differs from our DFT code's in HSE06 by −0.006 eV (−0.4%), and in DD-RSH-CAM by +0.026 eV (+1.8%).", "DD-RSH-CAM's share of exact exchange comes from the electronic permittivity in r²SCAN, and wasn't made self-consistent. Fitted to the screening in the random-phase approximation on r²SCAN's bands, its inverse range is 1.24 Å⁻¹.", "The search can still miss a lower structure. In 91 settled defects of a random sample, twelve further random starting structures at each charge that they held lowered the least energy at some Fermi level by over 0.1 eV in 11, in r²SCAN's first supercell. The median of those falls was 0.4 eV (17% of the gap), and the largest 1.9 eV. Counting unstable charges too, 27 of 424 states fell by over 0.1 eV. This record's search had one more round than was tested there, and how often that still misses a structure wasn't measured.", "At a charge of +2, +1 and 0, the search's last stage replaced its earlier state, for a gain of under 0.5 eV. That earlier state could still be the lower in a larger supercell or a hybrid.", "To scale any error here, 0.1 eV is 6.9% of this crystal's gap in HSE06. The tests and other runs of ours that the methods' notes cite mostly used earlier builds of the programs."], "on r²SCAN+rVV10": ["Aligned by the mean electrostatic potential, HSE06's valence-band top lies 0.16 eV below r²SCAN+rVV10's, and its conduction-band bottom 0.19 eV above r²SCAN+rVV10's, whose gap is 1.10 eV with the supercell's settings. Unless it is said below, a deep level stays put while those edges move, so its depth changes by that edge's shift.", "With r²SCAN+rVV10, VASP also relaxed the states that are stable or nearly so in a larger supercell, of 144 atoms whose images lie 15.6 Å apart, and corrected them likewise. That changed their energies by +0.08 eV at +2, +0.02 eV at +1 and −0.03 eV at 0. In that cell they and the perfect crystal were last relaxed with four k-points in place of one, which by itself changed their energies by up to 0.12 eV. The results include those changes, while the structures and the relaxation that follows a capture are the first cell's. Any other charge takes the change of the nearest one that was repeated, or of that one's earlier structure where the larger cell chose another. Counting from the valence-band top, and with the structures that the larger cell chose, the first cell alone gave (+2/0) at 0.83 eV.", "The level (+2/0) takes more than one electron at once, but there the charge +1 lies 0.09 eV higher, so near that a negative U isn't shown.", "At a charge of +2, it has 1 S at 2.39 Å and 3 Se at 2.58 to 2.64 Å, and one Ge atom has moved 1.2 Å away from it. At a charge of 0, it has 1 S at 2.37 Å, 2 Se at 2.55 Å and 1 Ge at 2.55 Å, and one Ge atom has moved 2.0 Å away from it.", "These energies put the crystal 31 meV per atom above its competing phases of other formulas, so it is taken as level with them, which narrows the chemical potentials' range or fixes them. From its element at 0 K, whatever else that would form, it costs 2.93 eV less.", "At a charge of +1 the defect can capture an electron from the conduction-band bottom, which frees 0.77 eV. The atoms then move, by 4.8 amu^½ Å in mass-weighted distance, and give 0.31 eV to phonons, so the emission peaks at 0.46 eV. Of that relaxation, 0.03 eV is the correction for the cell's size, mostly for the ions' polarisation beyond it. The motion and its forces are only those within the cell. By the forces that set off that motion, the phonons' mean energy is 16 meV, and so the Huang–Rhys factor is 19. That makes the band 0.17 eV wide at half its height in the cold, and 0.30 eV at 300 K. The two states' parabolas cross 0.17 eV up, which is the classical barrier to capture without light. Any error in HSE06's gap passes into these energies. This capture is at the level (+1/0), 0.68 eV above the valence-band top and 0.77 eV below the conduction-band bottom. That isn't among the levels above, since the state at a charge of +1 misses being stable by 0.09 eV where it comes nearest. In that state, with one unpaired electron and 58% of the atoms' spin on two Ge and one Se, it has 1 S at 2.35 Å, 2 Se at 2.54 Å and 1 Ge at 2.57 Å, and one Ge atom has moved 1.9 Å away from it. Stiff modes rule the phonons' mean energy, so the Huang–Rhys factor is a lower bound. In our tests of an earlier version of this method in GaN, emission peaks were 0.15 to 0.9 eV too low, or 4 to 26% of its gap.", "The chemical potentials rest on energies at 0 K in r²SCAN+rVV10, by our DFT code, of the elements, the host and any competing phases, each relaxed within its symmetry and searched for lower magnetic states in small cells. Those phases were picked from lists of known and predicted crystals by earlier calculations and learned potentials' estimates, so one may have been missed. Unmeasured cells that seem to be only the host with a little of the guest weren't counted."], "on HSE06": ["Our DFT code then relaxed the perfect cell and three of the defect's structures in HSE06, on the same lattice but without dispersion forces. The perfect cell's atoms moved by up to 0.02 Å, which gained 0.02 eV, and the defect's structures were given the same moves beforehand. The valence-band top and the gap of 1.47 eV are HSE06's by our DFT code for the crystal's own cell, whose atoms were relaxed likewise, but on a k-mesh and with its symmetry kept. That widened the gap by 0.01 eV.", "At each structure's end our DFT code searched for a lower electronic state, with the net spin free. The atoms were held in that search, so it can miss a state that is lower only once they have moved. For the states that count it found none more than 0.03 eV lower.", "With r²SCAN+rVV10, VASP also relaxed the states that are stable or nearly so in a larger supercell, of 144 atoms whose images lie 15.6 Å apart, and corrected them likewise. That changed their energies by +0.08 eV at +2, +0.02 eV at +1 and −0.03 eV at 0. In that cell they and the perfect crystal were last relaxed with four k-points in place of one, which by itself changed their energies by up to 0.12 eV. HSE06 wasn't run in that cell, and its energies at those charges are given the same changes. Any other charge takes the change of the nearest one that was repeated, or of that one's earlier structure where the larger cell chose another.", "As the Fermi level rises through the gap, the defect's charge goes from +2 to 0. (+2/0) lies 0.81 eV above the valence-band top and 0.66 eV below the conduction-band bottom. It takes more than one electron at once (negative U), and there the charge +1 lies 0.13 eV higher. No negative state was found to be stable in the gap.", "Counting from the valence-band top, the study from r²SCAN+rVV10's energies, in HSE06's gap of 1.46 eV on r²SCAN's structure, has (+2/0) at 0.78 eV.", "At a charge of +2, it has 1 S at 2.39 Å and 3 Se at 2.59 to 2.66 Å, and 2 Ge atoms have moved 0.9 to 1.2 Å away from it. At a charge of 0, it has 1 S at 2.38 Å, 2 Se at 2.54 to 2.57 Å and 1 Ge at 2.56 Å, and one Ge atom has moved 2.0 Å away from it.", "The defect's own relaxation in HSE06 gained 0.04 eV at +2, 0.02 eV at +1 and 0.02 eV at 0.", "The following capture's numbers are only for information, and aren't settled, since one of its two states isn't counted as stable. At a charge of +1 the defect can capture an electron from the conduction-band bottom, which frees 0.79 eV. The atoms then move, by 5.1 amu^½ Å in mass-weighted distance, and give 0.38 eV to phonons, so the emission peaks at 0.41 eV. Of that relaxation, 0.03 eV is the correction for the cell's size, mostly for the ions' polarisation beyond it. The motion and its forces are only those within the cell. By the forces that set off that motion, the phonons' mean energy is 16 meV, and so the Huang–Rhys factor is 23. That makes the band 0.18 eV wide at half its height in the cold, and 0.33 eV at 300 K. The two states' parabolas cross 0.11 eV up, which is the classical barrier to capture without light. Any error in HSE06's gap passes into these energies. This capture is at the level (+1/0), 0.68 eV above the valence-band top and 0.79 eV below the conduction-band bottom. That isn't among the levels above, since the state at a charge of +1 misses being stable by 0.13 eV where it comes nearest. In that state, with one unpaired electron and 51% of the atoms' spin on two Ge and one Se, it has 1 S at 2.36 Å, 2 Se at 2.56 Å and 1 Ge at 2.58 Å, and one Ge atom has moved 1.9 Å away from it."], "on DD-RSH-CAM": ["Our DFT code then relaxed the perfect cell and three of the defect's structures in DD-RSH-CAM, on the same lattice but without dispersion forces. The perfect cell's atoms moved by up to 0.02 Å, which gained 0.01 eV, and the defect's structures were given the same moves beforehand. The valence-band top and the gap of 1.41 eV are DD-RSH-CAM's by our DFT code for the crystal's own cell, whose atoms were relaxed likewise, but on a k-mesh and with its symmetry kept. That hardly changed the gap. DD-RSH-CAM's share of exact exchange falls from 100% at short range to 8% at long range, which is the inverse of the crystal's electronic permittivity, and is half way between at 0.4 Å.", "At each structure's end our DFT code searched for a lower electronic state, with the net spin free. The atoms were held in that search, so it can miss a state that is lower only once they have moved. For the states that count it found none more than 0.03 eV lower.", "With r²SCAN+rVV10, VASP also relaxed the states that are stable or nearly so in a larger supercell, of 144 atoms whose images lie 15.6 Å apart, and corrected them likewise. That changed their energies by +0.08 eV at +2, +0.02 eV at +1 and −0.03 eV at 0. In that cell they and the perfect crystal were last relaxed with four k-points in place of one, which by itself changed their energies by up to 0.12 eV. DD-RSH-CAM wasn't run in that cell, and its energies at those charges are given the same changes. Any other charge takes the change of the nearest one that was repeated, or of that one's earlier structure where the larger cell chose another.", "As the Fermi level rises through the gap, the defect's charge goes from +2 to 0. (+2/0) lies 0.83 eV above the valence-band top and 0.58 eV below the conduction-band bottom. It takes more than one electron at once (negative U), and there the charge +1 lies 0.13 eV higher. No negative state was found to be stable in the gap.", "Counting from the valence-band top, the study from r²SCAN+rVV10's energies, in HSE06's gap of 1.5 eV, has (+2/0) at 0.78 eV. That puts (+2/0) 0.68 eV below HSE06's conduction-band bottom.", "At a charge of +2, it has 1 S at 2.39 Å and 3 Se at 2.59 to 2.66 Å, and 2 Ge atoms have moved 0.9 to 1.2 Å away from it. At a charge of 0, it has 1 S at 2.38 Å, 2 Se at 2.54 to 2.57 Å and 1 Ge at 2.56 Å, and one Ge atom has moved 2.0 Å away from it.", "The defect's own relaxation in DD-RSH-CAM gained 0.03 eV at +2, 0.02 eV at +1 and 0.02 eV at 0.", "The following capture's numbers are only for information, and aren't settled, since one of its two states isn't counted as stable. At a charge of +1 the defect can capture an electron from the conduction-band bottom, which frees 0.72 eV. The atoms then move, by 4.9 amu^½ Å in mass-weighted distance, and give 0.33 eV to phonons, so the emission peaks at 0.39 eV. Of that relaxation, 0.03 eV is the correction for the cell's size, mostly for the ions' polarisation beyond it. The motion and its forces are only those within the cell. By the forces that set off that motion, the phonons' mean energy is 16 meV, and so the Huang–Rhys factor is 21. That makes the band 0.17 eV wide at half its height in the cold, and 0.31 eV at 300 K. The two states' parabolas cross 0.11 eV up, which is the classical barrier to capture without light. Any error in DD-RSH-CAM's gap passes into these energies. This capture is at the level (+1/0), 0.69 eV above the valence-band top and 0.72 eV below the conduction-band bottom. That isn't among the levels above, since the state at a charge of +1 misses being stable by 0.13 eV where it comes nearest. In that state, with one unpaired electron and 49% of the atoms' spin on two Ge and one Se, it has 1 S at 2.36 Å, 2 Se at 2.55 Å and 1 Ge at 2.58 Å, and one Ge atom has moved 1.9 Å away from it."]}, "run_times": ["HSE06 single point, with a search for lower states, in our DFT code, 2 runs (64 to 65 atoms): 156 to 350 s each on 8 vCPUs (Intel Xeon).", "HSE06 relaxation, with a search for lower states, in our DFT code, 4 runs (64 to 65 atoms): 213 to 1,101 s each on 8 vCPUs (AMD EPYC, Intel Xeon).", "HSE06 band edges of the host in our DFT code (16 atoms): 18 s on 16 vCPUs (AMD EPYC).", "HSE06 relaxation of the host's own cell in our DFT code (16 atoms): 236 s on 8 vCPUs (Intel Xeon).", "HSE06 band edges of the host in our DFT code (16 atoms): 35 s on 8 vCPUs (AMD EPYC).", "DD-RSH-CAM single point, with a search for lower states, in our DFT code, 2 runs (64 to 65 atoms): 382 to 487 s each on 8 vCPUs (Intel Xeon).", "DD-RSH-CAM relaxation, with a search for lower states, in our DFT code, 4 runs (64 to 65 atoms): 462 to 2,857 s each on 8 vCPUs (AMD EPYC, Intel Xeon).", "DD-RSH-CAM band edges of the host in our DFT code (16 atoms): 32 s on 16 vCPUs (AMD EPYC).", "DD-RSH-CAM relaxation of the host's own cell in our DFT code (16 atoms): 495 s on 8 vCPUs (Intel Xeon).", "DD-RSH-CAM band edges of the host in our DFT code (16 atoms): 177 s on 8 vCPUs (Intel Xeon).", "HSE06 single point of a reference in our DFT code (2 atoms): 17 s on 8 vCPUs (AMD EPYC).", "r²SCAN+rVV10 single point, with a search for lower states, in our DFT code, 3 runs (64 to 65 atoms): 136 to 228 s each on 8 vCPUs (Intel Xeon).", "r²SCAN+rVV10 single point of a reference in our DFT code (2 atoms): 5 s on 8 vCPUs (Intel Xeon)."]}